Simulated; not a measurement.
{"formula": "BaSrBiSbO6", "space_group": "R3", "property": "relaxed structure and formation energy", "method": {"name": "r²SCAN", "program": "dft", "known_error": "On oxides and halides in our tests, it missed measured formation enthalpies by 0.07 eV per atom and volumes by 1% on average. Its competing phases and elements may have used one too. Put on one zero, their energies agreed within 0.13 meV per atom in nine of ten, but about one magnetic run in fifty ended in another state."}, "notes": ["A learned potential took the relaxation's first steps, and DFT finished it. No distortion of lower symmetry was looked for, except any that an order of spins or orbitals brings, so the crystal may be unstable against one.", "The values with spin–orbit coupling rest on a further run, with no atom moved. All the others leave it out. In our tests on four compounds of Pb, formation energies lay 0.12 eV per atom below measured enthalpies on average without the coupling, and 0.03 below with it.", "The hull is built from a list of measured and predicted phases of these elements, in the same method. Most of those were relaxed by a learned potential and then loosely by DFT, which in a few left the potential's cell as it was.", "Without spin–orbit coupling, which lowers free atoms of Tl, Pb, Bi and Po, the cohesive energy is too high.", "A label such as O1 counts that element's sites, in the structure's order.", "The relaxed crystal is itself among the listed phases, one from the Materials Project.", "With spin–orbit coupling a gap in r²SCAN is usually too narrow, so it needn't be nearer the real one than the gap without."], "structure": {"cell": {"a": 6.05, "c": 14.47}, "sites": [["Ba", "3a", 0, 0, 0], ["Sr", "3a", 0, 0, 0.4884], ["Bi", "3a", 0, 0, 0.7485], ["Sb", "3a", 0, 0, 0.2491], ["O", "9b", 0.0333, 0.5758, 0.9984], ["O", "9b", 0.1036, 0.3654, 0.8382]], "relaxed_in": "r²SCAN", "before_relaxation": {"source": "a calculated one from the Materials Project", "space_group": "R3", "cell": {"a": 6.115, "c": 14.643}, "sites": [["Ba", "3a", 0, 0, 0], ["Sr", "3a", 0, 0, 0.4895], ["Bi", "3a", 0, 0, 0.749], ["Sb", "3a", 0, 0, 0.2492], ["O", "9b", 0.0321, 0.5761, 0.9987], ["O", "9b", 0.1004, 0.365, 0.8379]]}}, "values": {"formation_energy_eV_per_atom": -2.221, "energy_above_hull_meV_per_atom": 21, "cohesive_energy_eV_per_atom": 4.79, "band_gap_eV": 2.55, "gap_is_direct": false, "least_direct_gap_eV": 3.31, "density_g_per_cm3": 7.08, "volume_Å3_per_atom": 15.29, "magnetic_order": "none", "formation_energy_with_spin_orbit_eV_per_atom": -2.165, "band_gap_with_spin_orbit_eV": 2.27, "least_direct_gap_with_spin_orbit_eV": 3.04, "dimensions_of_bonding": 3, "is_polar": true, "nearest_neighbours_Å": {"Sb–O": 2.0, "Bi–O": 2.3, "Sr–O": 2.56, "Ba–O": 2.67}, "neighbours": {"Ba": "9 O (3 at 2.67, 3 at 2.98 and 3 at 3.06 Å) [3 more O at 3.39 Å]", "Sr": "9 O (3 at 2.56, 3 at 2.78 and 3 at 3.22 Å) [3 more O at 3.52 Å]", "Bi": "6 O (3 at 2.30 and 3 at 2.36 Å) [BiO₆ octahedron, angles 84 to 95°]", "Sb": "6 O (3 at 2.00 and 3 at 2.01 Å) [SbO₆ octahedron]", "O1": "1 Sb at 2.01 Å, 1 Bi at 2.30 Å (Sb–O–Bi 160°), 1 Ba at 2.67 Å and 2 Sr at 2.78 and 3.22 Å", "O2": "1 Sb at 2.00 Å, 1 Bi at 2.36 Å, 1 Sr at 2.56 Å and 2 Ba at 2.98 and 3.06 Å"}, "shortest_distances_of_other_pairs_Å": {"Sr–Sb": 3.46, "Ba–Sb": 3.6, "Ba–Bi": 3.64, "Sr–Bi": 3.65}, "lowest_mixture_of_other_formulas": [{"formula": "Ba3SrSb2O9", "space_group": "P-1", "share_of_atoms": 0.3, "formation_energy_eV_per_atom": -2.54, "structure_is_from": "the Materials Project"}, {"formula": "SrBi2O4", "space_group": "C2/m", "share_of_atoms": 0.28, "formation_energy_eV_per_atom": -1.855, "structure_is_from": "the Materials Project"}, {"formula": "Sr2Sb2O7", "space_group": "Imma", "share_of_atoms": 0.22, "formation_energy_eV_per_atom": -2.335, "structure_is_from": "the Materials Project"}, {"formula": "Ba2BiSbO6", "space_group": "C2/m", "share_of_atoms": 0.2, "formation_energy_eV_per_atom": -2.236, "structure_is_from": "the Materials Project"}], "energy_above_that_mixture_meV_per_atom": 21}, "notes_on_the_results": {"notes": ["Through its 9 O, Ba shares faces with 1 Bi and 1 Sb, edges with 6 Sr, 3 Bi and 3 Sb, and corners with 6 Ba. Through its 9 O, Sr shares faces with 1 Bi and 1 Sb, edges with 6 Ba, 3 Bi and 3 Sb, and corners with 6 Sr. Through its 6 O, Bi shares faces with 1 Ba and 1 Sr, edges with 3 Ba and 3 Sr, and corners with 6 Sb. Through its 6 O, Sb shares faces with 1 Ba and 1 Sr, edges with 3 Ba and 3 Sr, and corners with 6 Bi.", "The formation energy is relative to bcc Ba, fcc Sr (ferromagnetic in r²SCAN, unlike the real metal; the moments lower that metal by about 8 meV per Sr atom), rhombohedral Bi, rhombohedral Sb and O₂ molecules.", "Another structure of this formula, one from the Materials Project in space group P-1, lies 3 meV per atom below the crystal, which counts as a tie, and has nearly the same volume.", "No moments survive from a start with parallel spins.", "The band gap is indirect, from the zone-boundary point k = (0, 0.5, 1) to the zone-boundary point k = (0.5, 0, 0.5). The least direct gap lies at the zone-boundary point k = (0.5, 0, 0.5). Here k is in the reciprocal axes of the conventional cell.", "Without spin–orbit coupling, a wide gap in r²SCAN of an oxide of Bi is typically within about 10% of the measured edge of absorption."]}, "run_times": {"relaxation_and_ground_state": ["r²SCAN single point, 3 runs (10 atoms): from 7 s (50 k-points) to 29 s (7×7×7 k-mesh) on 4 vCPUs (AMD EPYC), summing to 52 s.", "r²SCAN relaxation (10 atoms, 4×4×4 k-mesh, 5 steps): 15 s on 4 vCPUs (AMD EPYC).", "r²SCAN single point with band energies, 3 runs (10 atoms, 4×4×4 k-mesh): from 14 s (bands at 15 k-points) to 21 s (bands at 82 k-points) on 4 vCPUs (AMD EPYC), summing to 51 s.", "r²SCAN+SOC single point with band energies (10 atoms, 50 k-points, bands at 9 k-points): 20 s on 4 vCPUs (AMD EPYC).", "r²SCAN+SOC single point with band energies (10 atoms, 50 k-points, with a search for the band edges over many further k-points): 15 s on 16 vCPUs (AMD EPYC).", "Together these used 13 vCPU-minutes."]}}